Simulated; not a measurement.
{"formula": "Ta4NbGe3", "space_group": "I4/mcm", "property": "relaxed structure and formation energy", "method": {"name": "r²SCAN", "program": "our DFT code", "known_error": "On alloys and other crystals with few anions or none in our tests, it missed measured formation enthalpies by 0.05 eV per atom and volumes by 1.5% on average. Its competing phases and elements may have used any of our builds. Put on one zero, their energies agreed within 0.13 meV per atom in nine of ten, but about one magnetic run in fifty ended in another state."}, "notes": ["A learned potential took the relaxation's first steps, and DFT finished it. No distortion of lower symmetry was looked for, except any that an order of spins or orbitals brings, so the crystal may be unstable against one.", "The values with spin–orbit coupling rest on a further run, with no atom moved. All the others leave it out. In our tests on six compounds, our DFT code and VASP differed by 0.01 eV per atom on average in the coupling's effect on the formation energy.", "The hull is built from a list of measured and predicted phases of these elements, in the same method. Most of those were relaxed by a learned potential and then loosely by DFT, which in a few left the potential's cell as it was.", "In our tests the cohesive energies of 22 transition metals missed by 0.4 eV per atom on average, and a compound carries its elements' errors in proportion.", "The states at the Fermi level are averaged over about 0.1 eV.", "A label such as Ge1 counts that element's sites, in the structure's order.", "The formation energy is relative to bcc Ta, bcc Nb and diamond Ge.", "Our list of phases has no other structure of this formula, so none was compared."], "structure": {"cell": {"a": 10.131, "c": 5.138}, "sites": [["Ta", "16k", 0.0747, 0.2225, 0], ["Nb", "4b", 0, 0.5, 0.25], ["Ge", "4a", 0, 0, 0.25], ["Ge", "8h", 0.1668, 0.6668, 0]], "relaxed_in": "r²SCAN", "before_relaxation": {"source": "a calculated one, made by putting other elements into a structure from the Materials Project or the Crystallography Open Database and relaxing it with the learned potential PET-OMat", "space_group": "I4/mcm", "cell": {"a": 10.175, "c": 5.218}, "sites": [["Ta", "16k", 0.0747, 0.2231, 0], ["Nb", "4b", 0, 0.5, 0.25], ["Ge", "4a", 0, 0, 0.25], ["Ge", "8h", 0.1662, 0.6662, 0]]}}, "values": {"formation_energy_eV_per_atom": -0.417, "energy_above_hull_meV_per_atom": 29, "cohesive_energy_eV_per_atom": 6.65, "band_gap_eV": 0.0, "states_at_fermi_level_per_eV_per_atom": 0.42, "unenhanced_sommerfeld_coefficient_mJ_per_K2_per_mol_of_atoms": 1.0, "density_g_per_cm3": 13.03, "volume_Å3_per_atom": 16.48, "magnetic_order": "none", "formation_energy_with_spin_orbit_eV_per_atom": -0.428, "band_gap_with_spin_orbit_eV": 0.0, "states_at_fermi_level_with_spin_orbit_per_eV_per_atom": 0.37, "dimensions_of_bonding": 3, "is_polar": false, "nearest_neighbours_Å": {"Ge–Ge": 2.57, "Nb–Nb": 2.57, "Ta–Ge": 2.68}, "neighbours": {"Ta": "6 Ge at 2.68 to 2.95 Å, 7 Ta at 2.91 to 3.36 Å and 2 Nb at 3.18 Å", "Nb": "2 Nb at 2.57 Å, 4 Ge at 2.71 Å and 8 Ta at 3.18 Å", "Ge1": "2 Ge at 2.57 Å and 8 Ta at 2.70 Å", "Ge2": "8 Ta (2 at 2.68, 2 at 2.69 and 4 at 2.95 Å) and 2 Nb at 2.71 Å"}, "lowest_mixture_of_other_formulas": [{"formula": "Ta5Ge3", "space_group": "I4/mcm", "share_of_atoms": 0.8, "formation_energy_eV_per_atom": -0.418, "structure_is_from": "our own calculations"}, {"formula": "Nb5Ge3", "space_group": "I4/mcm", "share_of_atoms": 0.2, "formation_energy_eV_per_atom": -0.555, "structure_is_from": "Alexandria"}], "energy_above_that_mixture_meV_per_atom": 29}, "notes_on_the_results": {"notes": ["No lower state came from starting with parallel spins."]}, "run_times": {"relaxation_and_ground_state": ["The learned potential PET-MAD, first guess at the structure, which DFT may not use (16 atoms): 15 s on 4 vCPUs (AMD EPYC).", "Our DFT code, r²SCAN single point, 5 runs (16 atoms): from 10 s (45 k-points, spin-polarised) to 40 s (160 k-points, spin-polarised, light settings) on 4 vCPUs, summing to 1.9 min.", "Our DFT code, r²SCAN relaxation (16 atoms, 160 k-points, 5 steps): 53 s on 4 vCPUs (Intel Xeon Platinum 8375C).", "Our DFT code, r²SCAN single point with band energies (16 atoms, 160 k-points, bands at 129 k-points): 29 s on 4 vCPUs (Intel Xeon 6975P-C).", "Our DFT code, r²SCAN single point with density of states (16 atoms, 81 k-points, 648-point k-mesh for the density of states): 17 s on 4 vCPUs (AMD EPYC 9R45).", "Our DFT code, r²SCAN+SOC single point with density of states (16 atoms, 81 k-points, 648-point k-mesh for the density of states): 4 s on one H100 GPU.", "Together these used 15 vCPU-minutes and 4 s of an H100."]}}